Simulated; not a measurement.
{"formula": "LiPaNpO6", "space_group": "P-31c", "property": "effective masses", "method": {"name": "r²SCAN without spin–orbit coupling or phonons, as the bare bands' conductivity masses, averaged over each edge's carriers at 300 K", "program": "The DFT code and BoltzTraP2 26.3.1"}, "notes": ["A carrier's mass is the harmonic mean over directions.", "The distance to the next band is the least at one k-point, among the states within 0.1 eV of the edge.", "The moments are held in their order, which a real crystal may have lost at 300 K. Another order, even of nearly the same energy, can halve or double a heavy mass.", "Values are capped at 50 mₑ. A heavier mass is only rough, and the interpolation's noise can make it far too light.", "In reality an actinide's 5f bands are much changed by spin–orbit coupling and by correlation, which are left out, so the figures for any edge that is made of them are only a rough guide.", "Coordinates of k are in the reciprocal axes of the conventional cell.", "The remaining notes are on the crystal's structure and ground state.", "Few compounds of Pa have been made, so a missing competing phase is likelier than usual.", "A partly filled 5f shell has several states in r²SCAN, and a calculation can end in one that is up to 0.1 eV per atom above the lowest, with another gap and another ranking of the magnetic orders.", "The ground state's moments on neptunium are the spins alone, without the orbital moments that spin–orbit coupling brings. The real moments on neptunium, and their order, may be quite different, or they may vanish.", "r²SCAN puts the filled 5f levels of neptunium too high and the empty ones too low, so the real gap may be much wider than r²SCAN's, as it was by 1.5 to 2 eV in our tests of three dioxides.", "With spin–orbit coupling a gap in r²SCAN is usually too narrow, so it needn't be nearer the real one than the gap without.", "r²SCAN can choose the wrong magnetic order, or give one to a crystal that really has none."], "caution": "Some of these results are doubtful; see the notes after them.", "structure": {"cell": {"a": 5.276, "c": 9.813}, "sites": [["Li", "2c", "1/3", "2/3", 0.25], ["Pa", "2b", 0, 0, 0], ["Np", "2d", "2/3", "1/3", 0.25], ["O", "12i", 0.013, 0.3419, 0.6317]], "relaxed_in": "r²SCAN", "starting_structure": "a calculated one from the Alexandria database"}, "values": {"electron_mass_mₑ": 26, "electron_masses_by_direction_mₑ": {"in the ab plane": 42, "along c": 15}, "electron_density_of_states_mass_mₑ": 28, "effective_density_of_conduction_states_at_300_K_per_cm3": 3.8e+21, "conduction_bottom_at": "M", "distance_to_the_next_conduction_band_of_its_spin_eV": 0.0, "hole_mass_mₑ": "over 50", "hole_masses_by_direction_mₑ": {"in the ab plane": "over 50", "along c": "over 50"}, "hole_density_of_states_mass_mₑ": 41, "effective_density_of_valence_states_at_300_K_per_cm3": 6.5e+21, "valence_top_at": "Γ", "distance_to_the_next_valence_band_of_its_spin_eV": 0.21}, "ground_state": {"method": "r²SCAN", "program": "dft", "energy_above_hull_meV_per_atom": 43, "magnetic_order": "antiferromagnetic", "kind_of_order_is_decided_in_this_method": false}, "notes_on_the_results": {"notes": ["The valence band comes within 0.02 eV of its top at M too.", "Holes, whose edge lies at Γ: 1700 mₑ in the ab plane and 20000 along c, with a harmonic mean of 2500. Their band comes within 0.02 eV of that edge at M, where the gap counts as direct. Their density-of-states mass, with all bands and valleys, is 40.8 mₑ. At the edge's own wavevector, the next band of its spin lies 0.21 eV lower. Among the states within 0.1 eV of the edge, that vertical distance is no smaller.", "HSE06 puts the conduction bottom near k = (0.25, 0.25, 0), so the electrons' masses may differ from these.", "The remaining notes are on the crystal's structure and ground state.", "The magnetic order is undecided, since the lowest states are too close to rank with confidence."], "on_the_method": {"known_error": "We have no test on magnets or on bands as narrow as its electrons' and holes', whose masses depend strongly on the functional, and whose real carriers often hop as small polarons."}}, "run_times": {"this_property": ["r²SCAN single point with band energies, 4 runs (18 atoms, 196 k-points, spin-polarised): from 63 s (bands at 40 k-points) to 2.4 min (bands at 320 k-points) on 16 vCPUs, summing to 6.5 min.", "BoltzTraP2, band interpolation and Boltzmann transport (18 atoms, 22 bands, 92 irreducible k-points): 9 s on 4 vCPUs (AMD EPYC).", "Together these used 1.7 vCPU-hours."]}}